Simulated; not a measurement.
{"formula": "TlAgSrF6", "space_group": "P4_2nm", "property": "relaxed structure and formation energy", "method": {"name": "r²SCAN", "program": "our DFT code", "known_error": "On oxides and halides in our tests, it missed measured formation enthalpies by 0.07 eV per atom and volumes by 1% on average. Its competing phases and elements may have used any of our builds. Put on one zero, their energies agreed within 0.13 meV per atom in nine of ten, but about one magnetic run in fifty ended in another state."}, "notes": ["A learned potential took the relaxation's first steps, and DFT finished it. No distortion of lower symmetry was looked for, except any that an order of spins or orbitals brings, so the crystal may be unstable against one.", "The values with spin–orbit coupling rest on a further run, with no atom moved. All the others leave it out. In our tests on six compounds, our DFT code and VASP differed by 0.01 eV per atom on average in the coupling's effect on the formation energy.", "The hull is built from a list of measured and predicted phases of these elements, in the same method. Most of those were relaxed by a learned potential and then loosely by DFT, which in a few left the potential's cell as it was.", "In our tests the cohesive energies of 22 transition metals missed by 0.4 eV per atom on average, and a compound carries its elements' errors in proportion.", "Without spin–orbit coupling, which lowers free atoms of Tl, Pb, Bi and Po, the cohesive energy is too high.", "A label such as F1 counts that element's sites, in the structure's order.", "Our list of phases has no other structure of this formula, so none was compared.", "r²SCAN puts Cu's and Ag's filled d levels too high, so such a compound's gap is typically 1 to 2 eV too narrow, and can close."], "structure": {"cell": {"a": 5.354, "c": 11.09}, "sites": [["Tl", "2a", 0, 0, 0], ["Ag", "2a", 0, 0, 0.3352], ["Sr", "2a", 0, 0, 0.667], ["F", "4c", 0.1853, 0.1853, 0.8485], ["F", "4c", 0.186, 0.186, 0.1502], ["F", "4c", 0.2136, 0.2136, 0.5049]], "relaxed_in": "r²SCAN", "before_relaxation": {"source": "a calculated one from the Alexandria database", "space_group": "P4_2nm", "cell": {"a": 5.431, "c": 11.247}, "sites": [["Tl", "2a", 0, 0, 0], ["Ag", "2a", 0, 0, 0.3353], ["Sr", "2a", 0, 0, 0.6667], ["F", "4c", 0.1853, 0.1853, 0.8475], ["F", "4c", 0.1875, 0.1875, 0.1496], ["F", "4c", 0.2137, 0.2137, 0.5061]]}}, "values": {"formation_energy_eV_per_atom": -2.52, "energy_above_hull_meV_per_atom": 80, "cohesive_energy_eV_per_atom": 3.86, "band_gap_eV": 1.4, "gap_is_direct": false, "least_direct_gap_eV": 1.52, "density_g_per_cm3": 5.37, "volume_Å3_per_atom": 17.66, "magnetic_order": "none", "formation_energy_with_spin_orbit_eV_per_atom": -2.504, "band_gap_with_spin_orbit_eV": 1.34, "least_direct_gap_with_spin_orbit_eV": 1.46, "dimensions_of_bonding": 3, "is_polar": true, "nearest_neighbours_Å": {"Tl–F": 2.17, "Ag–F": 2.39, "Sr–F": 2.39}, "neighbours": {"Tl": "6 F (2 at 2.17, 2 at 2.18 and 2 at 2.19 Å) [TlF₆ octahedron, angles 80 to 100°]", "Ag": "6 F (2 at 2.39, 2 at 2.48 and 2 at 2.49 Å) [AgF₆ octahedron, angles 69 to 105°]", "Sr": "6 F (2 at 2.39, 2 at 2.42 and 2 at 2.45 Å) [SrF₆ octahedron, angles 70 to 103°]", "F1": "1 Tl at 2.19 Å, 1 Ag at 2.39 Å and 1 Sr at 2.45 Å", "F2": "1 Tl at 2.18 Å, 1 Sr at 2.39 Å and 1 Ag at 2.49 Å", "F3": "1 Tl at 2.17 Å, 1 Sr at 2.42 Å and 1 Ag at 2.48 Å"}, "shortest_distances_of_other_pairs_Å": {"Ag–Sr": 3.68, "Tl–Sr": 3.69, "Tl–Ag": 3.72}, "lowest_mixture_of_other_formulas": [{"formula": "TlSr2F7", "space_group": "P2_1/c", "share_of_atoms": 0.556, "formation_energy_eV_per_atom": -3.385, "structure_is_by_analogy": true}, {"formula": "TlAg2F5", "space_group": "Pnma", "share_of_atoms": 0.444, "formation_energy_eV_per_atom": -1.617, "structure_is_from": "Alexandria"}], "energy_above_that_mixture_meV_per_atom": 80}, "notes_on_the_results": {"notes": ["Through its 6 F, Tl shares edges with 1 Ag and 1 Sr, and corners with 4 Ag and 4 Sr. Through its 6 F, Ag shares edges with 1 Tl and 1 Sr, and corners with 4 Tl and 4 Sr. Through its 6 F, Sr shares edges with 1 Tl and 1 Ag, and corners with 4 Tl and 4 Ag.", "The formation energy is relative to hcp Tl, fcc Ag, fcc Sr (ferromagnetic in r²SCAN, unlike the real metal; the moments lower that metal by about 8 meV per Sr atom) and F₂ molecules.", "No moments survive from a start with parallel spins.", "The band gap is indirect, from X to Γ. The least direct gap lies at Γ."]}, "run_times": {"relaxation_and_ground_state": ["The learned potential PET-MAD, first guess at the structure, which DFT may not use (18 atoms): 11 s on 4 vCPUs (AMD EPYC).", "Our DFT code, r²SCAN single point, 3 runs (18 atoms): from 15 s (18 k-points) to 42 s (128 k-points) on 4 vCPUs (Intel Xeon), summing to 84 s.", "Our DFT code, r²SCAN relaxation (18 atoms, 32 k-points, 6 steps): 39 s on 4 vCPUs (Intel Xeon).", "Our DFT code, r²SCAN single point with band energies (18 atoms, 32 k-points, bands at 43 k-points): 14 s on 16 vCPUs (Intel Xeon).", "Our DFT code, r²SCAN single point with band energies (18 atoms, 32 k-points, bands at 17 k-points): 32 s on 4 vCPUs (Intel Xeon).", "Our DFT code, r²SCAN+SOC single point with band energies (18 atoms, 18 k-points, bands at 11 k-points): 21 s on 16 vCPUs (Intel Xeon).", "Together these used 20 vCPU-minutes."]}}